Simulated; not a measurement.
{"formula": "CuInHfS4", "space_group": "Imma", "property": "point defect", "of": {"defect": "Cu on In's site"}, "method": {"name": "r²SCAN supercell at one k-point, searched from several starting structures in PBEsol, corrected for its size, and set against HSE06's band edges", "program": "VASP 6.6.1, with our DFT code for the band edges and the permittivity, and pydefect 0.10.1 for the correction"}, "notes": ["Charges from 0 to −4 were calculated, in a supercell of 56 atoms whose images lie 10.4 Å apart. There, at one mean-value k-point, away from Γ, VASP relaxed 16 defect structures with PBEsol, and then, with r²SCAN, the best at each charge that the defect held. A relaxation stops, often at its first step in the second functional, once it is predicted to gain under 4 meV more in the first or 8 meV in the second, and that gain is counted. One that runs out of steps may have up to 50 meV left. The size correction (after Kumagai and Oba) uses a static permittivity of 16 to 31 by axis, from our DFT code's perturbation theory with r²SCAN. That functional gives this crystal a direct gap of only 0.54 eV, so the permittivity is a rough one, from a coarse k-mesh that avoids the points of high symmetry.", "The remaining notes are on the crystal's structure and ground state.", "r²SCAN puts Cu's and Ag's filled d levels too high, so such a compound's gap is typically 0.6 to 1.1 eV too narrow, and can close."], "caution": "Some of these results are doubtful; see the notes after them.", "values": {"host_band_gap_eV": 1.3, "stable_charges": null, "transition_levels": [{"charges": "0/-1", "above_valence_band_eV": null, "below_conduction_band_eV": null}, {"charges": "-1/-2", "above_valence_band_eV": 1.05, "below_conduction_band_eV": 0.25}], "formation_energy_with_fermi_level_at_valence_band_top_eV": {"0": null, "-1": 1.4, "-2": 2.45}, "formation_energy_with_fermi_level_in_mid_gap_eV": 0.75, "growth_for_these_energies": {"favours_the_defect": "most", "chemical_potentials_from_elements_at_0_K_eV": {"Cu": -0.57, "In": -1.84}, "in_equilibrium_with": ["the phases into which the crystal would decompose, in its place", "solid CuInS₂ from the Materials Project", "solid Cu₂InS₃ from Alexandria"]}, "opposite_growth": {"chemical_potentials_from_elements_at_0_K_eV": {"Cu": 0.0, "In": -0.25}, "in_equilibrium_with": ["the phases into which the crystal would decompose, in its place", "solid CuInS₂ from the Materials Project", "solid InS from the Materials Project"], "adds_to_formation_energy_eV": 1.02}, "unpaired_electrons": {"0": 0, "-1": 1, "-2": 0}}, "structure": {"cell": {"a": 7.321, "b": 7.398, "c": 10.643}, "sites": [["Cu", "4e", 0, 0.25, 0.6203], ["In", "4a", 0, 0, 0], ["Hf", "4c", 0.25, 0.25, 0.25], ["S", "8h", 0, 0.0093, 0.2546], ["S", "8i", 0.2469, 0.25, 0.0085]], "relaxed_in": "r²SCAN", "starting_structure": "a calculated one from the Alexandria database"}, "ground_state": {"method": "r²SCAN", "program": "our DFT code", "energy_above_hull_meV_per_atom": 26, "magnetic_order": "none"}, "notes_on_the_results": {"notes": ["Aligned by the mean electrostatic potential, HSE06's valence-band top lies 0.60 eV below r²SCAN's, and its conduction-band bottom 0.14 eV above r²SCAN's, whose gap is 0.56 eV with the supercell's settings. These values leave out spin–orbit coupling, which hardly changes the ground state's gap. Unless it is said below, a deep level stays put while those edges move, so its depth changes by that edge's shift.", "At a charge of −2, it has 5 S at 2.26 to 2.75 Å, where In had 6 S at 2.59 to 2.71 Å (of which 1 S is now 3.48 Å away), and lies 0.7 Å off the site. At a charge of −1, with one unpaired electron and 39% of the atoms' spin on one Cu, it has 5 S at 2.44 Å, where In had 6 S at 2.59 to 2.71 Å (of which 1 S is now 3.24 Å away), and lies 0.4 Å off the site. At a charge of 0, it has 6 S at 2.36 to 2.85 Å, where In had 6 S at 2.59 to 2.71 Å.", "These energies put the crystal 26 meV per atom above its competing phases of other formulas, which is within the functional's error, so it is taken as level with them, which narrows the chemical potentials' range or fixes them.", "The following capture's numbers are only for information, and aren't settled, since the energy of one of its two charges isn't. At a charge of 0 the defect can capture an electron from the conduction-band bottom, which frees 0.69 eV. The atoms then move, by 3.8 amu^½ Å in mass-weighted distance, and give 0.21 eV to phonons, so the emission peaks at 0.48 eV. Of that relaxation, 0.12 eV is the correction for the cell's size, mostly for the ions' polarisation beyond it. The motion and its forces are only those within the cell. By the forces that set off that motion, the phonons' mean energy is 29 meV. That makes the band 0.18 eV wide at half its height in the cold, and 0.26 eV at 300 K. The classical barrier to capture and the Huang–Rhys factor are too sensitive to the small forces that were left on the initial structure to be given. Any error in HSE06's gap passes into these energies. Stiff modes rule the phonons' mean energy, so a Huang–Rhys factor made from it would be a lower bound. This isn't the light of a transition within Cu's own d or f shells, which wasn't calculated. In our tests in GaN, this method's emission peaks were 0.15 to 0.9 eV too low.", "Where Cu has a partly filled d or f shell, its levels are less sure, since r²SCAN misplaces such a shell. No run was made at a positive charge, since the search stops where PBEsol shows no level of the defect's own for more holes, so such a state isn't ruled out. That near the conduction-band bottom, and at so high a charge, (−1/−2) may not lie in the gap at all, given the error of the correction for the cell's size.", "This method gives each carrier all of its band edge's move from r²SCAN to HSE06, or none of it, though a carrier may really take a part. Carriers that several atoms near the defect share are given none, which may leave the calculated state too low at a charge of 0 and −1. So the energy at a charge of 0 turns on that, and isn't settled. That leaves the list of stable charges and the level (0/−1) unsettled.", "These numbers aren't settled, and are only for information. The charges that came out stable are 0, −1 and −2. With the Fermi level at the valence-band top, the formation energy came out at 0.79 eV at a charge of 0. Counted from the valence-band top, the runs put the level (0/−1) at 0.60 eV.", "With the Fermi level less than 0.07 eV below the conduction-band bottom its energy is below zero, so it would form until it had pushed the Fermi level back.", "The depth of the level (−1/−2) is nearly all the valence-band top's move to HSE06's and the size correction, so it may in truth be shallow. Each charge's spin was chosen at a k-point that splits degenerate levels, and in PBEsol unless another came close there, so a higher one may be the true one. Only the nearest neighbours are listed, so longer bonds may be left out."], "on_the_method": {"known_error": "This sort of defect wasn't checked systematically, but donors' levels deeper than 0.1 eV were 0.4 eV from measured ones on average, and anion vacancies' 0.6 eV; formation energies were 0.5 eV off for Schottky and Frenkel pairs, nearly all in halides, and a like calculation of neutral oxygen vacancies was 0.8 eV off."}}, "run_times": {"this_property": ["Our DFT code, r²SCAN single point (14 atoms, 45 k-points): 16 s on 4 vCPUs (Intel Xeon).", "Our DFT code, HSE06 single point (14 atoms, 4×4×4 k-mesh): 1.7 min on 16 vCPUs (Intel Xeon).", "Our DFT code, r²SCAN single point with band energies (14 atoms, 4×4×4 k-mesh, bands at 4 k-points): 14 s on 4 vCPUs (Intel Xeon).", "Our DFT code, r²SCAN DFPT permittivity and Born charges with their ground state (14 atoms, 3×3×3 k-mesh): 4.8 min on 16 vCPUs (Intel Xeon).", "Our DFT code, r²SCAN DFPT Γ-point phonons with their ground state (14 atoms, 3×3×3 k-mesh): 13 min on 16 vCPUs (Intel Xeon).", "pydefect, finite-size charge corrections, 17 runs: 1 to 3 s each on 4 vCPUs, summing to 34 s.", "Its runs, timed or not, include those on the perfect crystal, and any on an element, but not those behind its hull of competing phases."]}}